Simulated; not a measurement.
{"formula": "K5PuO6", "space_group": "C2/m", "property": "magnetic ground state among collinear orders", "method": {"name": "r²SCAN+U (U = 1 eV on Pu)", "program": "dft", "known_error": "Our tests don't give its error for the magnetic order of a compound of Np or Pu, and it can choose the wrong order, or give one to a crystal that really has none."}, "notes": ["The moments are spins alone, and a site's is that within a sphere whose radius is about 0.4 of its atom's shortest bond.", "A label such as O1 counts that element's sites, in the structure's order.", "The values with spin–orbit coupling rest on a further run, with no atom moved and the spins started along c. All the others leave it out. A small change in an actinide's spin doesn't show that the coupling matters little.", "The moments on plutonium are the spins alone, without the orbital moment, which opposes the spin and is usually as large or larger. The real moments on plutonium, and their order, may be quite different, or they may vanish.", "With spin–orbit coupling a gap in r²SCAN+U is usually too narrow, so it needn't be nearer the real one than the gap without."], "caution": "Some of these results are doubtful; see the notes after them.", "values": {"magnetic_order": "ferromagnetic", "kind_of_order_is_decided_in_this_method": false, "net_moment_μB_per_formula_unit": 1.0, "magnetisation_T": 0.055, "site_moments_μB": {"Pu": 1.3, "O1": -0.09, "O2": -0.09}, "with_spin_orbit": {"sizes_of_spin_moments_μB": {"Pu": 1.18}, "net_spin_moment_μB_per_formula_unit": 0.97}, "without_it_on_the_same_k_points": {"sizes_of_spin_moments_μB": {"Pu": 1.3}, "net_spin_moment_μB_per_formula_unit": 1.0}, "list_of_orders": [{"order": "spins opposed in all of the Pu–Pu pairs at 6.33 Å and none at 6.43 Å", "energy_meV_per_magnetic_atom": -0.1}, {"order": "spins opposed in none of the Pu–Pu pairs at 6.33 Å and half at 6.43 Å", "energy_meV_per_magnetic_atom": 0.0}, {"order": "spins opposed in none of the Pu–Pu pairs at 6.33 Å and all at 6.43 Å", "energy_meV_per_magnetic_atom": 0.0}, {"order": "parallel spins", "energy_meV_per_magnetic_atom": 0}]}, "structure": {"cell": {"a": 6.495, "b": 11.094, "c": 6.332, "beta": 110.59}, "sites": [["K", "2a", 0, 0, 0], ["K", "4g", 0, 0.3297, 0], ["K", "4h", 0, 0.1659, 0.5], ["Pu", "2d", 0, 0.5, 0.5], ["O", "4i", 0.3138, 0, 0.6943], ["O", "8j", 0.1948, 0.371, 0.7009]], "relaxed_in": "r²SCAN+U (U = 1 eV on Pu)", "starting_structure": "a calculated one from the Alexandria database"}, "ground_state": {"method": "r²SCAN+U", "program": "dft", "energy_above_hull_meV_per_atom": 0}, "notes_on_the_results": {"notes": ["By their coarse meshes of k-points, the list's energies can be several meV off.", "The lowest orders that were compared lie within 1 meV per magnetic atom of each other, so in this method the crystal would order only below about 10 K, if at all, unless other pairs of spins couple more strongly.", "The magnetic order is undecided, since the lowest states are too close to rank with confidence. One of them has opposed spins and no net moment, and the values are for another.", "This is the lowest state found from seven collinear starts. The list's distances and energies, per Pu, are from rougher runs with fewer k-points, on the structure relaxed from parallel spins. With the full k-points, and relaxed only where that promised a gain, the best other state lies within 0.1 meV per Pu of it. The list leaves out further states, from 0.0 up.", "The electrons with a U may settle in several states, and this is the lowest that a search found in this cell."]}}